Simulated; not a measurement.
{"formula": "CrAs", "space_group": "Pnma", "property": "the elastic constants, and the bulk, shear and Young's moduli", "method": {"name": "small strains, starting from the crystal as relaxed in PBEsol", "program": "our DFT code", "run_in": "PBEsol", "as_run": ["Our DFT code strained the relaxed crystal, in PBEsol."], "in_general": "The cell is strained slightly along each independent direction, its atoms are relaxed, and the elastic constants are read from the stresses, in the ground state's own method and magnetic order. The moduli are Hill's means for a dense polycrystal at 0 K. They say how a perfect crystal gives at first, and nothing of when it yields or breaks. Our DFT code, VASP or ABINIT gives the forces and stresses, and our own scripts fit the constants to them. Outside our DFT code they also relax the atoms, and they correct VASP's stress for its cutoff."}, "notes": ["Our DFT code strained the relaxed crystal, in PBEsol."], "structure": {"cell": {"a": 5.445, "b": 3.538, "c": 6.007}, "sites": [["Cr", "4c", 0.0116, 0.25, 0.1932], ["As", "4c", 0.1919, 0.25, 0.5822]], "relaxed_in": "PBEsol", "starting_structure": "a measured one from the Crystallography Open Database"}, "values": {"bulk_modulus_in_GPa": 108, "shear_modulus_in_GPa": 80, "Young's_modulus_in_GPa": 193}, "notes_on_the_results": {"notes": ["Elastic constants in GPa (atoms relaxed under strains of about 2%, x along a and y in the plane of a and b): C₁₁ = 213, C₁₂ = 83.8, C₁₃ = 73.6, C₂₂ = 154, C₂₃ = 60.6, C₃₃ = 186, C₄₄ = 59.6, C₅₅ = 128, C₆₆ = 139.", "A polycrystal, by Hill's mean: bulk modulus 108 GPa, shear modulus 80.2 GPa, Young's modulus 193 GPa, Poisson's ratio 0.20."]}, "run_times": {"this_calculation": ["Our DFT code, PBEsol relaxation in a fixed cell for the elastic constants, 7 runs (8 atoms, 2,717 k-points, spin-polarised): from 76 s (2 steps) to 8.8 min (5 steps) on 16 vCPUs, summing to 34 min."]}}